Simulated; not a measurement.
{"material": "amorphous GaYO₃ on Si", "family": "amorphous insulators on silicon, germanium and other cubic channels", "design": {"channel": "Si", "host": "Ga", "guest": "Y", "share": 0.5, "nitrogen": 0}, "what": "one periodic stack of amorphous GaYO₃ and Si(001), with two interfaces", "formula": "Ga24Y24O88Si88", "method": "A stack is periodic, with two abrupt interfaces on Si(001), and has no native oxide, interlayer, hydrogen or fixed charge. The insulator has just enough extra anions to take the electrons of the faces' cut bonds. The insulator was melted and quenched between the faces by the learned potential PET-MAD, with every mass set to 25 u, under restraints that keep the channel whole, its back bonds free of anions, the anions apart and the film unpolarised. Then r²SCAN relaxed it for up to about eight steps at one k-point, with the channel's inner planes held, and lined up the two sides by the potentials at their atoms. The insulator's edges are medians over 6 cells of the glass alone, which PET-MAD quenched and r²SCAN relaxed. They are from PBE0 with 1/ε∞ of exact exchange, in one snapshot of PET-MAD's zero-point and 300 K vibrations. The channel's edges are HSE06's at r²SCAN's lattice, with the valence edge raised as spin–orbit coupling raises r²SCAN's. The code is our DFT code, but for the channel's lattice and spin–orbit shift and the glass's ε∞, which are VASP's.", "check_against_measurements": {"summary": "This method failed its check, against internal photoemission from one group on 12 channels and photoemission from seven groups on silicon. Between channels, a change in the insulator's conduction edge over the channel's valence edge was 0.68 eV off (root mean square), where 0.5 was allowed and predicting no change gives 0.70. A change of insulator was 0.69 eV off for electrons, against 0.64, and 0.87 for holes, against 0.92. Without silica, both were about twice as far off as predicting no change. Against internal photoemission, the conduction edges of insulators other than silica lay 0.5 eV too low on silicon, on average, and 0.5 eV too high on germanium. Barriers for holes were 0.7 eV too high on average, and Al₂O₃'s and HfO₂'s on silicon 0.9 to 2.3 eV too high. Nine of the alloy channels weren't compared, SiGe among them. The channel's gap, which the barrier for electrons subtracts, is unchecked, as are the density, the permittivity and the bonds.", "properties": {}}, "caveats": ["The potential feels no long-range field, and it sets where the ions near the interface end up, and so the interface's dipole. Melting eight pairs again in r²SCAN moved their mean barriers by up to 0.7 eV, and the standard errors leave that out.", "A stack has a gap if r²SCAN gives it over 0.3 eV at its one k-point. The others are averaged in, and the mean is unsound if they are the majority.", "By our own rule, a cell is partly crystallised if its cations' strongest Bragg peak is over half a perfect crystal's. Glassy ones have 0.15 to 0.4 of it, and some lie between.", "The hybrid's gaps of these glasses can miss those of real films by about 2 eV either way. Silica's is 9.9 eV against a measured 8.9 (Afanas'ev and Stesmans, 2000)."], "against_photoemission": "This very pair wasn't compared. In the check's Y₂O₃ on Si, the insulator's conduction edge over the channel's valence edge is 0.13 eV below the median of 2 series of measurements (whose values span 0.4 eV), and the barrier for holes is 0.14 eV below the median of 2 series of measurements (whose values span 0.8 eV). This design may miss by another amount.", "this_stack": {"electron_barrier_ev": 0.907, "hole_barrier_ev": 3.399, "r2scan_gap_at_one_k_point_ev": 1.226}, "mean_of_all_stacks": {"electron_barrier_ev": 1.04, "hole_barrier_ev": 3.266, "percent_with_a_gap": 90.0}, "partly_crystallised": false, "strongest_bragg_peak_of_the_cations": 0.267, "mean_atom_of_the_channel_faces": {"bonds_to_insulator_anions": 2.0, "bonds_to_insulator_cations": 0.0, "bonds_along_the_face": 0.0, "share_with_under_four_bonds": 0.0}, "largest_force_left_ev_angstrom": 0.68, "quench_ps": 13.8, "structure_from_learned_potential": {"lattice_angstrom": [[10.88, 0.0, 0.0], [0.0, 10.88, 0.0], [0.0, 0.0, 32.177]], "sites_fractional": [["Si", 0.0273, 0.0145, 0.4265], ["Si", 0.2323, 0.2276, 0.4275], ["Si", 0.9877, 0.4849, 0.4247], ["Si", 0.2748, 0.7679, 0.4169], ["Si", 0.4825, 0.9842, 0.4162], ["Si", 0.7841, 0.2757, 0.4253], ["Si", 0.5213, 0.5152, 0.4246], ["Si", 0.7234, 0.7292, 0.4254], ["Si", 0.1258, 0.371, 0.3834], ["Si", 0.3732, 0.1324, 0.3785], ["Si", 0.1234, 0.8749, 0.38], ["Si", 0.3796, 0.6169, 0.3802], ["Si", 0.6323, 0.3744, 0.3818], ["Si", 0.8837, 0.1248, 0.3841], ["Si", 0.6305, 0.8726, 0.3798], ["Si", 0.8736, 0.6251, 0.3834], ["Si", 0.0017, 0.2497, 0.339], ["Si", 0.249, 0.0007, 0.3376], ["Si", 0.997, 0.7485, 0.3393], ["Si", 0.2485, 0.4959, 0.3394], ["Si", 0.5038, 0.2541, 0.3382], ["Si", 0.7548, 0.0034, 0.3399], ["Si", 0.5006, 0.7494, 0.3378], ["Si", 0.7524, 0.5024, 0.3386], ["Si", 0.125, 0.125, 0.2959], ["Si", 0.375, 0.375, 0.2959], ["Si", 0.125, 0.625, 0.2959], ["Si", 0.375, 0.875, 0.2959], ["Si", 0.625, 0.125, 0.2959], ["Si", 0.875, 0.375, 0.2959], ["Si", 0.625, 0.625, 0.2959], ["Si", 0.875, 0.875, 0.2959], ["Si", 0.0, 0.0, 0.2536], ["Si", 0.25, 0.25, 0.2536], ["Si", 0.0, 0.5, 0.2536], ["Si", 0.25, 0.75, 0.2536], ["Si", 0.5, 0.0, 0.2536], ["Si", 0.75, 0.25, 0.2536], ["Si", 0.5, 0.5, 0.2536], ["Si", 0.75, 0.75, 0.2536], ["Si", 0.125, 0.375, 0.2113], ["Si", 0.375, 0.125, 0.2113], ["Si", 0.125, 0.875, 0.2113], ["Si", 0.375, 0.625, 0.2113], ["Si", 0.625, 0.375, 0.2113], ["Si", 0.875, 0.125, 0.2113], ["Si", 0.625, 0.875, 0.2113], ["Si", 0.875, 0.625, 0.2113], ["Si", 0.0, 0.25, 0.1691], ["Si", 0.25, 0.0, 0.1691], ["Si", 0.0, 0.75, 0.1691], ["Si", 0.25, 0.5, 0.1691], ["Si", 0.5, 0.25, 0.1691], ["Si", 0.75, 0.0, 0.1691], ["Si", 0.5, 0.75, 0.1691], ["Si", 0.75, 0.5, 0.1691], ["Si", 0.125, 0.125, 0.1268], ["Si", 0.375, 0.375, 0.1268], ["Si", 0.125, 0.625, 0.1268], ["Si", 0.375, 0.875, 0.1268], ["Si", 0.625, 0.125, 0.1268], ["Si", 0.875, 0.375, 0.1268], ["Si", 0.625, 0.625, 0.1268], ["Si", 0.875, 0.875, 0.1268], ["Si", 0.9936, 0.0031, 0.0831], ["Si", 0.2509, 0.2509, 0.0842], ["Si", 0.9945, 0.5019, 0.0835], ["Si", 0.2555, 0.7487, 0.0844], ["Si", 0.4982, 0.9995, 0.0827], ["Si", 0.7535, 0.2471, 0.0828], ["Si", 0.4961, 0.4997, 0.0848], ["Si", 0.7515, 0.7529, 0.0828], ["Si", 0.1157, 0.3684, 0.0432], ["Si", 0.3778, 0.1314, 0.0403], ["Si", 0.1315, 0.8813, 0.0455], ["Si", 0.3758, 0.6216, 0.0396], ["Si", 0.6176, 0.37, 0.0444], ["Si", 0.8741, 0.1252, 0.035], ["Si", 0.624, 0.8741, 0.0389], ["Si", 0.8763, 0.6314, 0.0383], ["Si", 0.0288, 0.2271, 0.993], ["Si", 0.2352, 0.0198, 0.0016], ["Si", 0.0436, 0.739, 0.0009], ["Si", 0.2226, 0.509, 0.0034], ["Si", 0.5194, 0.2349, 0.9949], ["Si", 0.7207, 0.0209, 0.994], ["Si", 0.5276, 0.7194, 0.9969], ["Si", 0.7276, 0.5059, 0.0042], ["Ga", 0.3232, 0.6236, 0.8675], ["Y", 0.5073, 0.2363, 0.467], ["O", 0.13, 0.6219, 0.9907], ["O", 0.4861, 0.0704, 0.6107], ["O", 0.7529, 0.7991, 0.5854], ["O", 0.1331, 0.1193, 0.9838], ["Ga", 0.6515, 0.4449, 0.5816], ["Ga", 0.3805, 0.8617, 0.9257], ["O", 0.4584, 0.9554, 0.8838], ["Ga", 0.1188, 0.8142, 0.9029], ["Ga", 0.3563, 0.3786, 0.9241], ["O", 0.78, 0.6035, 0.9194], ["Y", 0.8967, 0.6664, 0.5982], ["Ga", 0.1543, 0.9211, 0.5907], ["O", 0.0578, 0.5476, 0.4625], ["O", 0.3848, 0.5941, 0.7449], ["O", 0.9462, 0.0357, 0.6872], ["O", 0.1398, 0.1122, 0.4385], ["O", 0.0034, 0.344, 0.7202], ["Y", 0.8443, 0.7817, 0.9255], ["O", 0.3514, 0.5855, 0.6534], ["O", 0.7108, 0.8168, 0.8743], ["Y", 0.4046, 0.6861, 0.5861], ["Y", 0.3451, 0.9074, 0.4999], ["Ga", 0.7223, 0.2175, 0.5286], ["O", 0.0282, 0.1161, 0.7647], ["O", 0.1942, 0.6133, 0.8301], ["O", 0.7596, 0.7931, 0.4679], ["Ga", 0.8428, 0.1833, 0.8441], ["O", 0.493, 0.0346, 0.4644], ["Y", 0.2122, 0.7371, 0.7624], ["Y", 0.372, 0.0582, 0.7539], ["O", 0.6095, 0.6521, 0.6931], ["Y", 0.3636, 0.428, 0.5286], ["Y", 0.5327, 0.5826, 0.7905], ["O", 0.9755, 0.9556, 0.4682], ["O", 0.3268, 0.882, 0.7926], ["O", 0.1033, 0.3793, 0.8038], ["O", 0.7642, 0.3658, 0.5489], ["Ga", 0.9945, 0.2864, 0.7732], ["O", 0.4991, 0.3675, 0.7076], ["Y", 0.2836, 0.3021, 0.8146], ["O", 0.2473, 0.3061, 0.8859], ["O", 0.9512, 0.7166, 0.538], ["O", 0.2678, 0.0426, 0.6985], ["O", 0.2518, 0.7474, 0.4663], ["Ga", 0.6681, 0.716, 0.6389], ["Ga", 0.891, 0.9165, 0.6475], ["O", 0.8139, 0.8786, 0.7459], ["O", 0.6166, 0.1243, 0.9807], ["Y", 0.1215, 0.1663, 0.6989], ["O", 0.2696, 0.7356, 0.9085], ["Ga", 0.0823, 0.2976, 0.8977], ["O", 0.6722, 0.4349, 0.7601], ["Y", 0.8423, 0.7959, 0.8167], ["O", 0.298, 0.9447, 0.9643], ["Ga", 0.4952, 0.2278, 0.5932], ["O", 0.5289, 0.8034, 0.6286], ["O", 0.2717, 0.8239, 0.6171], ["Y", 0.0784, 0.0236, 0.8272], ["O", 0.4687, 0.8423, 0.5436], ["O", 0.5464, 0.1576, 0.7758], ["O", 0.8091, 0.7754, 0.6674], ["O", 0.5423, 0.234, 0.5336], ["O", 0.7448, 0.0514, 0.5359], ["Y", 0.6819, 0.0496, 0.7412], ["O", 0.7231, 0.5591, 0.6198], ["O", 0.5047, 0.7664, 0.9481], ["O", 0.7781, 0.4072, 0.9718], ["O", 0.4194, 0.5117, 0.8968], ["Ga", 0.3371, 0.9574, 0.8435], ["O", 0.6852, 0.5012, 0.8485], ["O", 0.3433, 0.2898, 0.5793], ["O", 0.3243, 0.7925, 0.7022], ["Ga", 0.438, 0.6686, 0.6954], ["O", 0.0022, 0.4438, 0.8827], ["Y", 0.1213, 0.6721, 0.51], ["O", 0.8383, 0.5579, 0.712], ["O", 0.1726, 0.3155, 0.6546], ["O", 0.4742, 0.4458, 0.4664], ["Ga", 0.9789, 0.9282, 0.7376], ["O", 0.5225, 0.9803, 0.7138], ["Ga", 0.5419, 0.3201, 0.7614], ["Y", 0.8555, 0.8823, 0.5149], ["Ga", 0.1977, 0.2353, 0.6], ["Ga", 0.8229, 0.1629, 0.6593], ["O", 0.1484, 0.5713, 0.7188], ["Ga", 0.7834, 0.4741, 0.8023], ["Y", 0.6894, 0.4118, 0.684], ["O", 0.3025, 0.267, 0.4702], ["O", 0.4471, 0.3986, 0.8011], ["Y", 0.5975, 0.6338, 0.8925], ["O", 0.7559, 0.9603, 0.9484], ["O", 0.1772, 0.8814, 0.5362], ["O", 0.9166, 0.5827, 0.8075], ["O", 0.0173, 0.8375, 0.6182], ["O", 0.0079, 0.1808, 0.862], ["O", 0.2655, 0.5882, 0.5461], ["O", 0.715, 0.2287, 0.4678], ["Ga", 0.761, 0.7098, 0.7238], ["O", 0.9947, 0.2795, 0.9467], ["O", 0.7385, 0.2129, 0.8867], ["Y", 0.6174, 0.9471, 0.5798], ["O", 0.6247, 0.6072, 0.9856], ["O", 0.8025, 0.0226, 0.8295], ["O", 0.5099, 0.5201, 0.5622], ["O", 0.4725, 0.2894, 0.951], ["O", 0.6003, 0.3295, 0.6213], ["O", 0.4618, 0.6874, 0.8428], ["Y", 0.8132, 0.4073, 0.9081], ["Y", 0.6647, 0.0141, 0.8871], ["O", 0.1665, 0.0752, 0.6132], ["O", 0.249, 0.4336, 0.962], ["Y", 0.3065, 0.425, 0.7038], ["O", 0.78, 0.0309, 0.6273], ["O", 0.7256, 0.2066, 0.7029], ["O", 0.6198, 0.6232, 0.4356], ["O", 0.9745, 0.8056, 0.8737], ["O", 0.7032, 0.6898, 0.7782], ["O", 0.0763, 0.8157, 0.7113], ["O", 0.2775, 0.1025, 0.8185], ["O", 0.8759, 0.3161, 0.6453], ["O", 0.0192, 0.5463, 0.6441], ["O", 0.195, 0.945, 0.8767], ["Y", 0.3972, 0.9489, 0.6592], ["Ga", 0.996, 0.5099, 0.7059], ["O", 0.0312, 0.8632, 0.7898], ["Y", 0.1654, 0.712, 0.6627], ["O", 0.3773, 0.8791, 0.4256], ["Ga", 0.0213, 0.3816, 0.6262], ["O", 0.8844, 0.3803, 0.4386], ["O", 0.27, 0.2575, 0.7443], ["Ga", 0.0521, 0.517, 0.8335], ["O", 0.8492, 0.3062, 0.8034], ["O", 0.0799, 0.3329, 0.5765], ["O", 0.0308, 0.8062, 0.9546]]}, "structure_after_r2scan": {"lattice_angstrom": [[10.88, 0.0, 0.0], [0.0, 10.88, 0.0], [0.0, 0.0, 32.177]], "sites_fractional": [["Si", 0.0289, 0.0153, 0.4261], ["Si", 0.2331, 0.2267, 0.4279], ["Si", 0.9864, 0.4815, 0.4249], ["Si", 0.2736, 0.7637, 0.4167], ["Si", 0.4808, 0.98, 0.417], ["Si", 0.7844, 0.2734, 0.4244], ["Si", 0.5241, 0.514, 0.4252], ["Si", 0.7242, 0.7279, 0.426], ["Si", 0.1267, 0.3702, 0.384], ["Si", 0.3742, 0.1311, 0.3793], ["Si", 0.1232, 0.8732, 0.3804], ["Si", 0.3808, 0.6141, 0.3807], ["Si", 0.6325, 0.3737, 0.3819], ["Si", 0.8845, 0.1236, 0.3838], ["Si", 0.6305, 0.8713, 0.3808], ["Si", 0.8742, 0.6244, 0.3843], ["Si", 0.0024, 0.2498, 0.339], ["Si", 0.2487, 0.9992, 0.3378], ["Si", 0.9964, 0.7478, 0.3391], ["Si", 0.2485, 0.4951, 0.3394], ["Si", 0.5035, 0.2535, 0.3383], ["Si", 0.7539, 0.0023, 0.3398], ["Si", 0.5004, 0.7489, 0.3382], ["Si", 0.7532, 0.5029, 0.3387], ["Si", 0.125, 0.125, 0.2959], ["Si", 0.375, 0.375, 0.2959], ["Si", 0.125, 0.625, 0.2959], ["Si", 0.375, 0.875, 0.2959], ["Si", 0.625, 0.125, 0.2959], ["Si", 0.875, 0.375, 0.2959], ["Si", 0.625, 0.625, 0.2959], ["Si", 0.875, 0.875, 0.2959], ["Si", 0.0, 0.0, 0.2536], ["Si", 0.25, 0.25, 0.2536], ["Si", 0.0, 0.5, 0.2536], ["Si", 0.25, 0.75, 0.2536], ["Si", 0.5, 0.0, 0.2536], ["Si", 0.75, 0.25, 0.2536], ["Si", 0.5, 0.5, 0.2536], ["Si", 0.75, 0.75, 0.2536], ["Si", 0.125, 0.375, 0.2113], ["Si", 0.375, 0.125, 0.2113], ["Si", 0.125, 0.875, 0.2113], ["Si", 0.375, 0.625, 0.2113], ["Si", 0.625, 0.375, 0.2113], ["Si", 0.875, 0.125, 0.2113], ["Si", 0.625, 0.875, 0.2113], ["Si", 0.875, 0.625, 0.2113], ["Si", 0.0, 0.25, 0.1691], ["Si", 0.25, 0.0, 0.1691], ["Si", 0.0, 0.75, 0.1691], ["Si", 0.25, 0.5, 0.1691], ["Si", 0.5, 0.25, 0.1691], ["Si", 0.75, 0.0, 0.1691], ["Si", 0.5, 0.75, 0.1691], ["Si", 0.75, 0.5, 0.1691], ["Si", 0.125, 0.125, 0.1268], ["Si", 0.375, 0.375, 0.1268], ["Si", 0.125, 0.625, 0.1268], ["Si", 0.375, 0.875, 0.1268], ["Si", 0.625, 0.125, 0.1268], ["Si", 0.875, 0.375, 0.1268], ["Si", 0.625, 0.625, 0.1268], ["Si", 0.875, 0.875, 0.1268], ["Si", 0.9945, 0.003, 0.0834], ["Si", 0.251, 0.2511, 0.0849], ["Si", 0.9949, 0.5024, 0.0836], ["Si", 0.2559, 0.7483, 0.0847], ["Si", 0.4987, 0.9993, 0.0833], ["Si", 0.7532, 0.2476, 0.0833], ["Si", 0.4965, 0.4997, 0.0851], ["Si", 0.7525, 0.7515, 0.083], ["Si", 0.1177, 0.3698, 0.0441], ["Si", 0.3785, 0.1318, 0.0414], ["Si", 0.1331, 0.8817, 0.046], ["Si", 0.3763, 0.6217, 0.0397], ["Si", 0.6189, 0.3713, 0.045], ["Si", 0.8746, 0.1266, 0.0359], ["Si", 0.6252, 0.8741, 0.04], ["Si", 0.8764, 0.6312, 0.0376], ["Si", 0.0298, 0.2292, 0.9953], ["Si", 0.236, 0.0215, 0.0027], ["Si", 0.0456, 0.7394, 0.0019], ["Si", 0.2237, 0.5092, 0.0037], ["Si", 0.52, 0.2354, 0.9971], ["Si", 0.7214, 0.0216, 0.996], ["Si", 0.5287, 0.7208, 0.9985], ["Si", 0.727, 0.5058, 0.0037], ["Ga", 0.3273, 0.6279, 0.8708], ["Y", 0.5063, 0.2324, 0.4628], ["O", 0.1314, 0.6224, 0.9911], ["O", 0.4891, 0.058, 0.6091], ["O", 0.7474, 0.7881, 0.5869], ["O", 0.1334, 0.1215, 0.986], ["Ga", 0.6642, 0.4328, 0.5837], ["Ga", 0.3835, 0.867, 0.927], ["O", 0.4612, 0.9549, 0.8841], ["Ga", 0.1223, 0.8154, 0.9041], ["Ga", 0.3599, 0.3794, 0.9253], ["O", 0.7843, 0.6076, 0.9199], ["Y", 0.8995, 0.6685, 0.6014], ["Ga", 0.1551, 0.9078, 0.5899], ["O", 0.0532, 0.5412, 0.4643], ["O", 0.3929, 0.5936, 0.7474], ["O", 0.957, 0.0108, 0.6957], ["O", 0.1396, 0.1131, 0.4396], ["O", 0.9956, 0.3486, 0.7235], ["Y", 0.8471, 0.7854, 0.9276], ["O", 0.3598, 0.577, 0.6552], ["O", 0.713, 0.8197, 0.876], ["Y", 0.4091, 0.6707, 0.5873], ["Y", 0.3439, 0.8973, 0.4997], ["Ga", 0.7205, 0.2086, 0.5261], ["O", 0.039, 0.1434, 0.7736], ["O", 0.1999, 0.6237, 0.833], ["O", 0.7631, 0.7897, 0.4691], ["Ga", 0.8503, 0.1892, 0.847], ["O", 0.4913, 0.0296, 0.4656], ["Y", 0.2238, 0.7257, 0.7639], ["Y", 0.3758, 0.0516, 0.753], ["O", 0.615, 0.6519, 0.6953], ["Y", 0.3713, 0.4141, 0.5291], ["Y", 0.5326, 0.5705, 0.7956], ["O", 0.9767, 0.957, 0.4681], ["O", 0.3352, 0.8762, 0.792], ["O", 0.1151, 0.3969, 0.805], ["O", 0.7688, 0.3522, 0.5491], ["Ga", 0.9962, 0.3063, 0.7786], ["O", 0.5106, 0.3691, 0.7083], ["Y", 0.2844, 0.2955, 0.8154], ["O", 0.2525, 0.3077, 0.8868], ["O", 0.9571, 0.7131, 0.5414], ["O", 0.2548, 0.0331, 0.7012], ["O", 0.2491, 0.74, 0.4662], ["Ga", 0.6693, 0.7148, 0.6398], ["Ga", 0.8922, 0.9239, 0.6504], ["O", 0.8047, 0.865, 0.7481], ["O", 0.6164, 0.1241, 0.9832], ["Y", 0.1108, 0.1634, 0.7079], ["O", 0.2732, 0.7383, 0.9116], ["Ga", 0.0888, 0.3049, 0.9013], ["O", 0.6807, 0.4288, 0.7621], ["Y", 0.845, 0.7963, 0.8203], ["O", 0.2962, 0.9538, 0.9632], ["Ga", 0.5003, 0.2126, 0.5899], ["O", 0.5252, 0.7949, 0.6296], ["O", 0.268, 0.8039, 0.6159], ["Y", 0.0703, 0.0273, 0.8293], ["O", 0.465, 0.8282, 0.544], ["O", 0.5622, 0.145, 0.771], ["O", 0.8095, 0.7783, 0.6677], ["O", 0.5397, 0.2283, 0.5314], ["O", 0.7438, 0.0434, 0.5368], ["Y", 0.6838, 0.0436, 0.7292], ["O", 0.7237, 0.5514, 0.6228], ["O", 0.5061, 0.7716, 0.95], ["O", 0.769, 0.408, 0.9695], ["O", 0.4237, 0.5136, 0.8987], ["Ga", 0.3395, 0.9528, 0.8432], ["O", 0.6832, 0.5053, 0.8506], ["O", 0.3503, 0.2859, 0.5841], ["O", 0.3248, 0.7867, 0.7021], ["Ga", 0.4429, 0.6661, 0.6971], ["O", 0.012, 0.4528, 0.8864], ["Y", 0.124, 0.6603, 0.511], ["O", 0.8481, 0.5628, 0.7145], ["O", 0.1705, 0.3007, 0.658], ["O", 0.4782, 0.4431, 0.4672], ["Ga", 0.9754, 0.8899, 0.7364], ["O", 0.5158, 0.9801, 0.7073], ["Ga", 0.553, 0.3103, 0.7613], ["Y", 0.8636, 0.8797, 0.5146], ["Ga", 0.2058, 0.222, 0.6041], ["Ga", 0.7712, 0.194, 0.6443], ["O", 0.1642, 0.5533, 0.7193], ["Ga", 0.7851, 0.4928, 0.804], ["Y", 0.7052, 0.4213, 0.6904], ["O", 0.3032, 0.2678, 0.4709], ["O", 0.4541, 0.383, 0.8014], ["Y", 0.6002, 0.6396, 0.8958], ["O", 0.7569, 0.963, 0.9499], ["O", 0.1749, 0.8728, 0.5353], ["O", 0.9243, 0.5929, 0.8119], ["O", 0.0146, 0.8436, 0.6192], ["O", 0.0148, 0.1897, 0.8658], ["O", 0.2721, 0.575, 0.5463], ["O", 0.7142, 0.2218, 0.4665], ["Ga", 0.7592, 0.7055, 0.7268], ["O", 0.9973, 0.2849, 0.9494], ["O", 0.7381, 0.2152, 0.8875], ["Y", 0.6128, 0.9325, 0.5776], ["O", 0.624, 0.6083, 0.9855], ["O", 0.8273, 0.0225, 0.8362], ["O", 0.5165, 0.5, 0.567], ["O", 0.4725, 0.2889, 0.9531], ["O", 0.6296, 0.2899, 0.6192], ["O", 0.4652, 0.6886, 0.845], ["Y", 0.8162, 0.4122, 0.9069], ["Y", 0.6693, 0.0182, 0.8886], ["O", 0.2049, 0.0557, 0.6117], ["O", 0.2474, 0.4351, 0.9616], ["Y", 0.3156, 0.4143, 0.7044], ["O", 0.7764, 0.032, 0.6298], ["O", 0.7243, 0.2134, 0.6989], ["O", 0.6195, 0.6236, 0.4376], ["O", 0.9772, 0.8048, 0.8754], ["O", 0.7107, 0.6681, 0.7825], ["O", 0.07, 0.7693, 0.7149], ["O", 0.2845, 0.0979, 0.8184], ["O", 0.8728, 0.328, 0.6447], ["O", 0.0266, 0.541, 0.6449], ["O", 0.1961, 0.9415, 0.8752], ["Y", 0.3795, 0.9474, 0.6563], ["Ga", 0.0051, 0.5115, 0.7076], ["O", 0.0297, 0.8675, 0.7901], ["Y", 0.1748, 0.6942, 0.6639], ["O", 0.3754, 0.875, 0.4267], ["Ga", 0.0267, 0.3737, 0.6281], ["O", 0.8824, 0.3779, 0.4393], ["O", 0.2786, 0.2516, 0.745], ["Ga", 0.0595, 0.526, 0.8374], ["O", 0.858, 0.3265, 0.8114], ["O", 0.0837, 0.3117, 0.5799], ["O", 0.0334, 0.8081, 0.9558]]}, "definitions": "The barrier for holes is the channel's valence edge less the insulator's, and that for electrons is the insulator's conduction edge less the channel's. By our own rule, the glass's valence edge passes over one filled level for every 20 anions, which in oxides usually puts it 0.2 to 0.7 eV under the highest, and with nitrogen can put it further. Its conduction edge passes over up to as many empty levels that are spread over fewer than ten atoms.", "run_times": ["r²SCAN and HSE06 on the channel's crystal in our DFT code (8 atoms): 26 s on 16 vCPUs (Intel Xeon).", "melt, quench and vibrations of the glass with PET-MAD, 6 runs (110 atoms): 2,255 to 2,352 s each on 4 vCPUs (AMD EPYC).", "r²SCAN relaxation of the glass in our DFT code, 6 runs (110 atoms): 158 to 882 s each on 16 vCPUs (AMD EPYC, Intel Xeon).", "levels of the glass in our DFT code, once with HSE06 and twice with dielectric-dependent PBE0, 6 runs (110 atoms): 280 to 1,529 s each on 16 vCPUs (AMD EPYC, Intel Xeon).", "melt and quench of the insulator on the channel with PET-MAD, 10 runs (224 atoms): 629 to 1,837 s each on 16 vCPUs (AMD EPYC, Intel Xeon).", "r²SCAN relaxation of the stack in our DFT code, 10 runs (224 atoms): 100 to 300 s each on 16 vCPUs (AMD EPYC, Intel Xeon)."]}